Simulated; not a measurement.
{"material": "amorphous Al₀.₇Nb₀.₃O₁.₈ on GaN", "family": "amorphous insulators on GaN and silicon carbide", "design": {"channel": "GaN", "host": "Al", "guest": "Nb", "share": 0.3, "nitrogen": 0}, "what": "one cell of amorphous Al₀.₇Nb₀.₃O₁.₈", "formula": "Al28Nb12O72", "method": "Quenched from the melt with the learned potential PET-MAD, which also gave the vibrations, and relaxed with its cell in r²SCAN (our DFT code). The gap with vibrations is from one snapshot, so its difference from the gap at rest is noisy. A gap is at Γ. It passes over one filled level for every 20 anions, and up to as many empty ones that are spread over fewer than ten atoms. The number of empty levels that are passed over is 2 in r²SCAN, 2 in HSE06, and in dielectric-dependent PBE0 2 at rest and 3 in the snapshot. So those four gaps may not all end on the same level. With 2 empty levels passed over in each, and the same filled ones, the gaps would be 3.81, 4.92, 6.36 and 5.65 eV. Our DFT code is version 0.2.0, and VASP is version 6.6.1, in our patched build r10. PET-MAD gives forces in two ways, as the gradient of its energy and by a quicker direct prediction, which needn't agree with it. This cell was quenched with the gradient, and the glasses in the method's own check against measurements with the direct forces. The optical permittivity is from r²SCAN in VASP.", "check_against_measurements": {"summary": "Barriers for holes were compared with 18 photoemission values from three groups, mostly of simple oxides on GaN. A change of insulator within one group's values was 0.63 eV off, against 1.03 eV for predicting no change, but among the metal oxides alone it was hardly better than predicting no change. Barriers for electrons failed the same check (1.6 eV off, no better than no change), and oxynitrides, the interface's own dipole and the other properties are unchecked.", "properties": {"barrier for holes": {"bar": "missed, with an error in a change of 0.63 eV, where 0.5 was allowed and predicting no change gives 1.03", "least_change_taken_as_resolved": "0.65 eV"}}, "failed": {"barrier for electrons": "an error in a change of 1.63 eV, against a bar of 0.50 and 1.60 for predicting no change"}}, "known_limit": "Against 12 measured cases on GaN and SiC, ten of this method's conduction edges were within about 0.8 eV, as often high as low. MgO's was about 3 eV too low, and that of an oxide of Al and Ti 1.5 eV too high. So a change in the barrier for electrons between insulators was no better than predicting none.", "caveats": ["By our own rule, a cell is partly crystallised if its cations' strongest Bragg peak is over half a perfect crystal's. Glassy ones have 0.15 to 0.4 of it, and some lie between.", "The hybrid's gaps of these glasses can miss those of real films by about 2 eV either way. Silica's is 9.9 eV against a measured 8.9 (Afanas'ev and Stesmans, 2000), and MgO's barriers on GaN are 2.3 eV for holes and 0.1 for electrons, against a measured 1.2 and 2.8 (Supardan and colleagues, 2019)."], "quench_ps": 13.8, "partly_crystallised": false, "density_g_cm3": 3.402, "optical_permittivity_zz": 3.123, "gap_ev": {"r2scan": 3.811, "hse06": 4.922, "dielectric_dependent_pbe0": 6.362, "dielectric_dependent_pbe0_with_vibrations": 5.678}, "cations": {"Al": {"anions_around": 4.464, "median_bond_angstrom": 1.801}, "Nb": {"anions_around": 5.667, "median_bond_angstrom": 1.973}}, "largest_force_left_ev_angstrom": 0.034, "structure_from_learned_potential": {"lattice_angstrom": [[11.42, 0.0, 0.0], [0.0, 11.42, 0.0], [0.0, 0.0, 11.42]], "sites_fractional": [["Nb", 0.6002, 0.268, 0.4873], ["Al", 0.435, 0.8668, 0.0205], ["O", 0.3508, 0.8427, 0.1534], ["Al", 0.079, 0.4803, 0.5614], ["O", 0.2386, 0.4854, 0.0353], ["O", 0.3234, 0.9993, 0.5601], ["Nb", 0.4812, 0.5044, 0.726], ["Nb", 0.211, 0.8759, 0.214], ["Nb", 0.548, 0.074, 0.2143], ["O", 0.2624, 0.8952, 0.3804], ["Al", 0.2058, 0.8881, 0.533], ["O", 0.1457, 0.1675, 0.6973], ["O", 0.7095, 0.6473, 0.8937], ["O", 0.6756, 0.3998, 0.0486], ["O", 0.6406, 0.1893, 0.3556], ["O", 0.875, 0.0283, 0.3567], ["O", 0.5689, 0.2437, 0.1567], ["O", 0.7399, 0.6139, 0.1315], ["O", 0.5114, 0.907, 0.685], ["Nb", 0.4093, 0.4799, 0.3277], ["O", 0.5803, 0.8395, 0.9988], ["O", 0.0731, 0.9787, 0.5343], ["O", 0.0017, 0.8174, 0.7446], ["Nb", 0.2441, 0.1902, 0.2879], ["O", 0.4715, 0.4694, 0.9334], ["Al", 0.3528, 0.7185, 0.8529], ["O", 0.4404, 0.4785, 0.1606], ["O", 0.6989, 0.4342, 0.2951], ["O", 0.6257, 0.1038, 0.7498], ["O", 0.7128, 0.7595, 0.3687], ["O", 0.1284, 0.2791, 0.1749], ["Al", 0.701, 0.3256, 0.1889], ["Nb", 0.6655, 0.9701, 0.6805], ["Al", 0.9319, 0.4836, 0.3858], ["O", 0.1157, 0.876, 0.0696], ["O", 0.1839, 0.3933, 0.6175], ["Al", 0.1471, 0.8432, 0.8007], ["Al", 0.0, 0.723, 0.6175], ["O", 0.0755, 0.5939, 0.6691], ["Al", 0.5089, 0.7446, 0.6171], ["Al", 0.7365, 0.5349, 0.999], ["Nb", 0.1889, 0.334, 0.0119], ["O", 0.9256, 0.9703, 0.9235], ["O", 0.9624, 0.3158, 0.7418], ["O", 0.4651, 0.5942, 0.5923], ["O", 0.3418, 0.2777, 0.0624], ["Al", 0.1052, 0.1296, 0.5563], ["O", 0.1457, 0.1504, 0.9768], ["O", 0.1351, 0.7398, 0.2636], ["Al", 0.3985, 0.964, 0.4256], ["Al", 0.8881, 0.2875, 0.6039], ["O", 0.1508, 0.9839, 0.8524], ["O", 0.4658, 0.0196, 0.0921], ["O", 0.505, 0.7091, 0.7796], ["Al", 0.4877, 0.1941, 0.7391], ["Al", 0.8827, 0.9045, 0.7966], ["O", 0.95, 0.1576, 0.5465], ["Al", 0.835, 0.0884, 0.2192], ["Al", 0.9589, 0.3962, 0.8745], ["O", 0.8462, 0.9986, 0.679], ["Al", 0.171, 0.575, 0.7907], ["O", 0.6588, 0.7658, 0.5813], ["O", 0.5217, 0.2369, 0.8934], ["O", 0.5375, 0.6066, 0.3172], ["O", 0.1651, 0.1825, 0.4254], ["O", 0.833, 0.2427, 0.1913], ["O", 0.2976, 0.5847, 0.3765], ["O", 0.8513, 0.6437, 0.6502], ["O", 0.4572, 0.3479, 0.7025], ["O", 0.0662, 0.5523, 0.4261], ["Al", 0.7848, 0.7061, 0.5126], ["Al", 0.7719, 0.5771, 0.7664], ["O", 0.7301, 0.8604, 0.8009], ["O", 0.5371, 0.957, 0.3402], ["O", 0.7069, 0.9742, 0.5119], ["O", 0.3931, 0.6931, 0.9988], ["O", 0.949, 0.4009, 0.5193], ["Al", 0.2206, 0.1243, 0.833], ["O", 0.3659, 0.8765, 0.8731], ["Al", 0.3642, 0.9533, 0.7192], ["Al", 0.3806, 0.5505, 0.0379], ["O", 0.8425, 0.4906, 0.8824], ["Al", 0.6207, 0.7698, 0.8769], ["O", 0.512, 0.1688, 0.5768], ["Al", 0.137, 0.3198, 0.738], ["O", 0.2403, 0.2858, 0.853], ["O", 0.1274, 0.7527, 0.5148], ["O", 0.9969, 0.3392, 0.0115], ["O", 0.3158, 0.3427, 0.3069], ["Al", 0.9728, 0.3162, 0.164], ["O", 0.1852, 0.7106, 0.8641], ["O", 0.3257, 0.5716, 0.785], ["Nb", 0.694, 0.6011, 0.2871], ["O", 0.3866, 0.1076, 0.3246], ["O", 0.6461, 0.5013, 0.7261], ["O", 0.4674, 0.8247, 0.4867], ["O", 0.1906, 0.0493, 0.206], ["Nb", 0.4994, 0.326, 0.0177], ["O", 0.2496, 0.8464, 0.6837], ["O", 0.9602, 0.0684, 0.1361], ["Al", 0.6139, 0.8575, 0.4355], ["O", 0.902, 0.8151, 0.5206], ["O", 0.8187, 0.5841, 0.4171], ["Al", 0.1641, 0.6644, 0.3916], ["O", 0.1033, 0.4483, 0.8491], ["O", 0.7378, 0.2905, 0.5766], ["O", 0.6998, 0.0344, 0.1764], ["Nb", 0.0531, 0.0155, 0.0154], ["O", 0.9449, 0.4366, 0.2466], ["O", 0.5039, 0.3966, 0.4394], ["Nb", 0.8958, 0.9879, 0.5094], ["O", 0.3663, 0.0981, 0.7774]]}, "structure_after_r2scan": {"lattice_angstrom": [[11.296, -0.163, 0.129], [-0.163, 11.656, 0.105], [0.129, 0.105, 11.21]], "sites_fractional": [["Nb", 0.6002, 0.2807, 0.4881], ["Al", 0.4372, 0.8594, 0.0229], ["O", 0.3496, 0.8381, 0.1575], ["Al", 0.075, 0.4846, 0.5646], ["O", 0.2391, 0.4789, 0.0346], ["O", 0.3279, 0.999, 0.563], ["Nb", 0.4778, 0.5014, 0.7254], ["Nb", 0.2085, 0.8801, 0.213], ["Nb", 0.5429, 0.0717, 0.2047], ["O", 0.2623, 0.9007, 0.381], ["Al", 0.2059, 0.891, 0.5373], ["O", 0.1502, 0.1721, 0.6926], ["O", 0.7077, 0.6392, 0.8932], ["O", 0.6731, 0.3967, 0.0577], ["O", 0.6486, 0.2142, 0.3491], ["O", 0.8779, 0.028, 0.356], ["O", 0.5628, 0.2376, 0.1545], ["O", 0.7478, 0.6113, 0.1286], ["O", 0.5122, 0.9056, 0.6865], ["Nb", 0.4057, 0.4827, 0.3288], ["O", 0.583, 0.8294, 0.0032], ["O", 0.0749, 0.981, 0.5394], ["O", 0.001, 0.8146, 0.7504], ["Nb", 0.2488, 0.192, 0.276], ["O", 0.475, 0.4695, 0.9277], ["Al", 0.3508, 0.7154, 0.8557], ["O", 0.4436, 0.4741, 0.1581], ["O", 0.699, 0.4381, 0.3008], ["O", 0.6267, 0.1036, 0.7513], ["O", 0.7144, 0.7611, 0.3619], ["O", 0.1251, 0.2763, 0.1742], ["Al", 0.6938, 0.3165, 0.2098], ["Nb", 0.6656, 0.9716, 0.6856], ["Al", 0.9298, 0.4887, 0.3865], ["O", 0.1153, 0.8769, 0.0662], ["O", 0.1836, 0.3992, 0.6097], ["Al", 0.1474, 0.8413, 0.8097], ["Al", 0.9998, 0.7225, 0.6216], ["O", 0.071, 0.5929, 0.6756], ["Al", 0.5062, 0.742, 0.6167], ["Al", 0.737, 0.5284, 0.0004], ["Nb", 0.186, 0.3318, 0.006], ["O", 0.9243, 0.9673, 0.9264], ["O", 0.9636, 0.3104, 0.7415], ["O", 0.4586, 0.5951, 0.5922], ["O", 0.3384, 0.2738, 0.0674], ["Al", 0.1053, 0.1306, 0.5534], ["O", 0.1402, 0.1535, 0.9688], ["O", 0.1247, 0.7498, 0.2692], ["Al", 0.4017, 0.9635, 0.4262], ["Al", 0.8884, 0.2846, 0.6031], ["O", 0.1542, 0.9842, 0.849], ["O", 0.4673, 0.0116, 0.0815], ["O", 0.5044, 0.707, 0.7805], ["Al", 0.491, 0.1956, 0.739], ["Al", 0.8829, 0.9007, 0.7995], ["O", 0.9503, 0.1588, 0.5436], ["Al", 0.8346, 0.0931, 0.2208], ["Al", 0.9556, 0.391, 0.8729], ["O", 0.8497, 0.9986, 0.6831], ["Al", 0.1674, 0.5749, 0.7965], ["O", 0.6576, 0.7634, 0.5773], ["O", 0.5238, 0.2432, 0.8922], ["O", 0.5358, 0.6065, 0.3144], ["O", 0.1693, 0.1766, 0.4171], ["O", 0.8333, 0.2449, 0.1985], ["O", 0.2923, 0.5868, 0.3695], ["O", 0.8513, 0.6462, 0.647], ["O", 0.46, 0.3468, 0.6978], ["O", 0.0608, 0.5623, 0.431], ["Al", 0.7856, 0.7092, 0.508], ["Al", 0.7713, 0.574, 0.7638], ["O", 0.729, 0.8559, 0.8011], ["O", 0.542, 0.9618, 0.3418], ["O", 0.7085, 0.9722, 0.5141], ["O", 0.3923, 0.6872, 0.0026], ["O", 0.946, 0.4033, 0.5199], ["Al", 0.222, 0.1263, 0.8286], ["O", 0.3655, 0.8708, 0.8773], ["Al", 0.3649, 0.9522, 0.7241], ["Al", 0.3825, 0.5452, 0.0354], ["O", 0.8416, 0.4859, 0.8785], ["Al", 0.6218, 0.7606, 0.8795], ["O", 0.5139, 0.1728, 0.5736], ["Al", 0.1419, 0.3204, 0.7332], ["O", 0.2479, 0.2876, 0.8473], ["O", 0.1289, 0.7554, 0.5197], ["O", 0.995, 0.3382, 0.0127], ["O", 0.3164, 0.3425, 0.308], ["Al", 0.9721, 0.32, 0.169], ["O", 0.1819, 0.7073, 0.8696], ["O", 0.3224, 0.57, 0.7901], ["Nb", 0.6955, 0.6016, 0.2856], ["O", 0.3916, 0.1085, 0.3136], ["O", 0.6436, 0.5046, 0.7178], ["O", 0.4653, 0.8238, 0.4864], ["O", 0.1926, 0.05, 0.196], ["Nb", 0.4994, 0.3276, 0.0196], ["O", 0.2508, 0.8441, 0.6878], ["O", 0.9594, 0.0711, 0.1351], ["Al", 0.6157, 0.856, 0.4328], ["O", 0.9046, 0.8185, 0.5198], ["O", 0.8181, 0.5885, 0.4159], ["Al", 0.164, 0.6708, 0.393], ["O", 0.1052, 0.4411, 0.8486], ["O", 0.7362, 0.2945, 0.5817], ["O", 0.6997, 0.041, 0.1739], ["Nb", 0.0529, 0.0154, 0.0155], ["O", 0.9511, 0.4405, 0.2475], ["O", 0.4992, 0.4032, 0.4435], ["Nb", 0.8975, 0.9857, 0.5106], ["O", 0.37, 0.0959, 0.7793]]}, "run_times": ["r²SCAN and HSE06 on the channel's crystal in our DFT code (4 atoms): 11 s on 16 vCPUs (Intel Xeon).", "melt and quench of the insulator on the channel with PET-MAD, 10 runs (289 atoms): 715 to 1,862 s each on 16 vCPUs (AMD EPYC, Intel Xeon).", "r²SCAN relaxation of the stack in our DFT code, 10 runs (379 atoms): 318 to 769 s each on 16 vCPUs (AMD EPYC, Intel Xeon).", "melt, quench and vibrations of the glass with PET-MAD, on its energy's gradient, 6 runs (112 atoms): 5,863 to 6,122 s each on 4 vCPUs (AMD EPYC).", "r²SCAN relaxation of the glass in our DFT code, 6 runs (112 atoms): 132 to 457 s each on 16 vCPUs (AMD EPYC).", "levels of the glass in our DFT code, once with HSE06 and twice with dielectric-dependent PBE0, 6 runs (112 atoms): 163 to 801 s each on 16 vCPUs (AMD EPYC, Intel Xeon)."]}